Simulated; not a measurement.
{"formula": "MnIn2Br4", "space_group": "Fddd", "property": "relaxed structure and formation energy", "method": {"name": "r²SCAN+U+rVV10 (U = 1.7 eV on Mn)", "program": "dft", "known_error": "On oxides and halides with a U in our tests, it missed measured formation enthalpies by 0.03 eV per atom and volumes by 2% on average. Its competing phases and elements may have used any of our builds. Put on one zero, their energies agreed within 0.13 meV per atom in nine of ten, but about one magnetic run in fifty ended in another state."}, "notes": ["A learned potential took the relaxation's first steps, and DFT finished it. No distortion of lower symmetry was looked for, except any that an order of spins or orbitals brings, so the crystal may be unstable against one.", "The hull is built from a list of measured and predicted phases of these elements, in the same method. Most of those were relaxed by a learned potential and then loosely by DFT, which in a few left the potential's cell as it was.", "The energies of the metals with a U, and of O₂, F₂ and Cl₂, each have a shift that is fitted to measured formation enthalpies.", "The formation energy is relative to Mn's fitted energy, fcc In and solid Br₂.", "Our list of phases has no other structure of this formula, so none was compared.", "Its gap is called direct or indirect in the zone of the magnetic cell, which is twice as large as the crystal's primitive cell and folds its bands.", "In our tests on five chlorides and bromides, the gap in r²SCAN with a U was up to 1.5 eV too narrow.", "r²SCAN+U+rVV10 can choose the wrong magnetic order, or give one to a crystal that really has none."], "values": {"formation_energy_eV_per_atom": -0.871, "energy_above_hull_meV_per_atom": 94, "band_gap_eV": 2.87, "gap_is_direct": true, "least_direct_gap_eV": 2.87, "density_g_per_cm3": 3.98, "volume_Å3_per_atom": 36.04, "magnetic_order": "antiferromagnetic", "kind_of_order_is_decided_in_this_method": true, "net_moment_μB_per_formula_unit": 0.0, "dimensions_of_bonding": 3, "is_polar": false, "nearest_neighbours_Å": {"Mn–Br": 2.5, "In–Br": 3.22}, "neighbours": {"Mn": "4 Br at 2.50 Å [MnBr₄ tetrahedron, angles 101 to 116°]", "In": "6 Br (2 at 3.22, 2 at 3.27 and 2 at 3.44 Å) [distorted InBr₆ trigonal prism]", "Br": "1 Mn at 2.50 Å and 3 In (1 at 3.22, 1 at 3.27 and 1 at 3.44 Å)"}, "lowest_mixture_of_other_formulas": [{"formula": "MnInBr3", "space_group": "Pnma", "share_of_atoms": 0.714, "formation_energy_eV_per_atom": -1.054, "structure_is_from": "the Materials Project"}, {"formula": "InBr", "space_group": "Cmcm", "share_of_atoms": 0.286, "formation_energy_eV_per_atom": -0.741, "structure_is_from": "the Materials Project"}], "energy_above_that_mixture_meV_per_atom": 94}, "structure": {"origin_choice": 2, "cell": {"a": 8.78, "b": 12.785, "c": 17.982}, "sites": [["Mn", "8a", 0.125, 0.125, 0.125], ["In", "16f", 0.125, 0.4511, 0.125], ["Br", "32h", 0.0252, 0.2506, 0.4533]], "relaxed_in": "r²SCAN+U+rVV10 (U = 1.7 eV on Mn)", "before_relaxation": {"source": "a calculated one from the Alexandria database", "space_group": "Fddd", "origin_choice": 2, "cell": {"a": 8.984, "b": 13.659, "c": 17.891}, "sites": [["Mn", "8a", 0.125, 0.125, 0.125], ["In", "16f", 0.125, 0.4314, 0.125], ["Br", "32h", 0.032, 0.2595, 0.4498]]}}, "notes_on_the_results": {"notes": ["The lowest orders that were compared lie within 1 meV per magnetic atom of each other, so in this method the crystal would order only below about 10 K, if at all, unless other pairs of spins couple more strongly.", "Through its 4 Br, Mn shares edges with 2 In, and corners with 8 In. Through its 6 Br, In shares edges with 1 Mn and 4 In, and corners with 4 Mn and 4 In (In–Br–In 132°).", "Occupations of the d shells' natural orbitals, out of 1 for each spin, with U = 1.7 eV on Mn: Mn, majority 1.00 × 3, 0.99 × 2 and minority 0.09, 0.08, 0.06, 0.04, 0.03."]}, "run_times": {"relaxation_and_ground_state": ["The learned potential PET-OMat, first guess at the structure, which DFT may not use (14 atoms): 11 s on 4 vCPUs (Intel Xeon).", "r²SCAN+U+rVV10 single point, 4 runs (14 atoms, spin-polarised): from 19 s (3×3×3 k-mesh, light settings) to 26 s (24 k-points, light settings) on 4 vCPUs (Intel Xeon), summing to 88 s.", "r²SCAN+U+rVV10 single point, 3 runs (28 atoms, 12 k-points, spin-polarised, light settings): 11 to 19 s each on 16 vCPUs (Intel Xeon), summing to 43 s.", "r²SCAN+U+rVV10 relaxation, 5 runs (spin-polarised): from 12 s (14 atoms, 3×3×3 k-mesh, 2 steps) to 36 s (28 atoms, 48 k-points, 2 steps) on 16 vCPUs (Intel Xeon), summing to 2.1 min.", "r²SCAN+U+rVV10 single point with band energies, 3 runs (28 atoms, 48 k-points, spin-polarised): from 45 s (bands at 14 k-points) to 2.4 min (bands at 51 k-points) on 16 vCPUs (Intel Xeon), summing to 5.5 min.", "Together these used 2.3 vCPU-hours."]}}